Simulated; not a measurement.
{"formula": "Ba2PtBi5", "space_group": "I4mm", "property": "optical response and colour of a metal", "method": {"name": "r²SCAN+rVV10", "program": "dft", "known_error": "In our tests on 21 metals, its reflectance near 633 nm missed the measured one by 4 percentage points in the median, but by 19 to 28 in copper, TiN and AuAl₂, and in an earlier test by 38 in VN."}, "notes": ["The spectrum is that of independent particles, without local fields or spin–orbit coupling. The free electrons' damping isn't calculated, but taken as 0.1 eV. The transitions between bands are smeared by 0.1 eV, and their lifetimes, which would smooth peaks and dips, are left out.", "A reflectance is a flat surface's at normal incidence, and the colour is that of its mirror reflection in daylight. They and ε are means over polarisations. The film is free-standing and has that mean ε, and the sunlight is AM1.5G. The sphere is far smaller than the wavelength, and a value for a range is a mean over photon energy.", "The lowest plasmon is taken as the first energy at which ε₁ rises through zero with an ε₂ under 2, or under 5 if that zero is sharp. The strongest peak of energy loss can lie far higher. Over 8 eV ε₁ often grazes zero, so the plasmon can be many eV wide, and another zero could have counted. Its energy hasn't been tested against measurement."], "values": {"unscreened_plasma_energy_of_free_electrons_eV": 3.68, "least_unscreened_plasma_energy_over_polarisations_eV": 3.03, "polarisation_of_plasmon_and_onset": "across c", "lowest_plasmon_eV": 10.18, "interband_onset_eV": null, "reflectance_percent": {"450 nm": 50, "550 nm": 56, "633 nm": 56, "650 nm": 56}, "permittivity_at_633_nm": {"ε1": -4.5, "ε2": 17}, "interband_ε2": {"0.5 eV": 51, "0.75 eV": 53, "1 eV": 51, "1.25 eV": 23, "1.5 eV": 18, "2 eV": 17, "3 eV": 8.7, "5 eV": 5.7}, "plasmonic_quality_−ε1/ε2_at_633_nm": 0.26, "colour_CIELAB": {"L*": 79, "a*": -2, "b*": 5, "C*": 6}, "sunlight_absorbed_by_an_opaque_piece_percent": 41, "daylight_through_a_10_nm_film_percent": 31, "width_of_hyperbolic_range_eV": 0.0, "absorption_of_a_small_sphere_in_water_um2_per_um3": {"400 to 700 nm": 21, "700 to 1350 nm": 5.6}, "mean_interband_ε2_from_800_to_2500_nm": 40}, "structure": {"cell": {"a": 7.123, "c": 10.788}, "sites": [["Ba", "4b", 0, 0.5, 0], ["Pt", "2a", 0, 0, 0.1801], ["Bi", "2a", 0, 0, 0.4579], ["Bi", "8c", 0.2376, 0.2376, 0.7467]], "relaxed_in": "r²SCAN+rVV10", "starting_structure": "a calculated one from the Alexandria database"}, "ground_state": {"method": "r²SCAN+rVV10", "program": "dft", "energy_above_hull_meV_per_atom": 129, "magnetic_order": "none"}, "notes_on_the_results": {"notes": ["The free electrons' plasma energy is 3.68 eV (4.0 across c and 3.0 along c). The plasmon is given for light polarised across c, where the crystal conducts best. That polarisation's ε₁ first rises through zero at 0.64 eV, but with an ε₂ of 67 that is too damped to count as a plasmon. The lowest zero that is sharp, or has little loss, is the plasmon at 10.18 eV.", "Up to 8 eV, the mean ε₂ of the transitions between bands has local peaks of 64 at 0.8 eV and 8.6 at 3.9 eV. For light polarised across c, the ε₂ of the transitions between bands is already over 1 at 0.3 eV, the lowest energy that is looked at, so no onset is given. A clear window, in which it stays under 1 just above the plasmon, is looked for only where the plasmon lies under 5 eV.", "At 633 nm, by axis, ε is −7.2 + 19i across c and 0.97 + 13i along c. Depending on the polarisation, it reflects 61% across c and 45% along c, a contrast of 16 points.", "The absorption of a small sphere of it in water has no strong, clear peak between 0.5 and 5 eV, but rises to 79 μm² per μm³ by 5 eV. The sphere's plasmon needs ε₁ near −3.5 and a small ε₂.", "From 1.28 eV to 3.95 eV, ε₁ is negative for one polarisation and positive for another, and that is the widest of several such stretches. But to count as hyperbolic it has to be larger in size than ε₂ in both, and no such range is 0.05 eV wide. Within that stretch it comes nearest at 3.26 eV, where ε is −3.5 + 6.5i across c and 3.7 + 6.9i along c.", "The remaining notes are on the crystal's structure and ground state.", "Spin–orbit coupling takes the ground state's density of states at the Fermi level from 0.38 to 0.46 per eV per atom."]}, "run_times": {"this_property": ["r²SCAN+rVV10 single point with independent-particle optics (8 atoms, 6×6×6 k-mesh, 146 bands, k·p interpolation between the k-points): 61 s on 4 vCPUs (AMD EPYC)."]}}